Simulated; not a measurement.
{"formula": "PdCrO4", "space_group": "Cmmm", "property": "lattice thermal conductivity", "of": {"temperature_K": 300}, "method": {"name": "the phonons' Boltzmann equation with three-phonon, four-phonon and isotope scattering but none by spins, and wave-like tunnelling between branches, on forces from r²SCAN", "program": "The DFT code, phono3py 4.13 and FourPhonon 1.3, with our own scripts for the force constants", "known_error": "In our test of r²SCAN near 300 K on 44 crystals that are bonded in three dimensions, it lay typically 13% above single crystals' measured values and 50% above polycrystals', and one in ten was off by a factor of 2. None of those was a metal or a magnet, or held hydrogen."}, "notes": ["The conductivity is a mean over directions, for the perfect lattice as it is at 0 K, whether or not that survives to this temperature.", "The force constants were fitted to the forces in 76 randomly displaced supercells, without the long-range forces of Born charges, for which the crystal's gap in r²SCAN is too narrow.", "The forces are those of the antiferromagnetic state that was calculated, at 0 K. Heat that the spins carry is left out, and so is their scattering of phonons. That scattering would lower the lattice's part, above all where the spins are disordered. In our test at 300 K, MnF₂, MnO and MnTe, and NiO and Fe₂O₃ with a U, came out at 0.7 to 1.4 times their measured conductivities, but Cr₂O₃ at 3.4 times.", "The strongest bonds set the cubic forces' share, which says little of a loosely held atom.", "The carriers' medians are weighted by the heat that each mode carries, and that of the free path needn't be the product of the other two. These medians follow whichever modes still carry the heat, so more scattering can raise them.", "The carriers' speed along a direction is only its part that way, and the figures that name no direction are of the mean.", "Branches are counted from the lowest at each wavevector.", "The phonons' mesh has 1,666 wavevectors, and a listed mode's share of the heat is that of all its equivalent wavevectors together. The modes nearest Γ also stand for the longer waves that the mesh misses, so their shares, and those of the lowest frequencies, depend on the mesh.", "Tunnelling between branches is in the conductivity, and is left out of the shares of the heat and of the medians.", "The grains' walls are taken to scatter every phonon. The values by axis within one grain include tunnelling.", "The crystal is taken as perfectly ordered, and any mixing of its elements on one kind of site, as in a solid solution, would usually lower the conductivity, and greatly if their masses differ widely.", "An element's sites are numbered in the order in which the structure lists them.", "The heat capacity and the diffusivity too are the vibrations' alone.", "Wavevectors q are in the reciprocal axes of the conventional cell.", "The remaining notes are on the crystal's structure and ground state.", "r²SCAN can choose the wrong magnetic order, or give one to a crystal that really has none."], "caution": "The crystal's structure or ground state is in some doubt; see the notes after the results.", "structure": {"cell": {"a": 6.341, "b": 6.268, "c": 3.009}, "sites": [["Pd", "2a", 0, 0, 0], ["Cr", "2c", 0.5, 0, 0.5], ["O", "4g", 0.3127, 0, 0], ["O", "4j", 0, 0.2046, 0.5]], "relaxed_in": "r²SCAN", "starting_structure": "a calculated one, made by putting other elements into a structure from the Materials Project or the Crystallography Open Database and relaxing it with the learned potential PET-OMat"}, "values": {"conductivity_W_per_m_K": 39, "conductivity_by_axis_W_per_m_K": {"a": 27, "b": 32, "c": 58}, "isotopically_pure_conductivity_W_per_m_K": 40, "conductivity_in_100_nm_grains_W_per_m_K": 23, "conductivity_by_axis_within_one_100_nm_grain_W_per_m_K": {"a": 15, "b": 18, "c": 35}, "frequency_below_which_heat_is_carried_in_100_nm_grains_cm-1": {"50%": 166, "90%": 307}, "percent_of_heat_by_the_lowest_three_branches_in_100_nm_grains": 66, "lattice_thermal_diffusivity_mm2_per_s": 13, "isochoric_heat_capacity_MJ_per_m3_K": 2.98, "heat_carriers": {"median_free_path_nm": 55, "median_speed_km_per_s": 4.2, "median_lifetime_ps": 12, "percent_of_heat_capacity_that_carries_half_the_heat": 2.6}, "heat_carriers_along_the_best_direction": {"median_speed_km_per_s": 3.6, "median_lifetime_ps": 9.3, "percent_of_heat_capacity_that_carries_half_the_heat": 2.4}, "heat_carriers_along_the_worst_direction": {"median_speed_km_per_s": 3.2, "median_lifetime_ps": 14, "percent_of_heat_capacity_that_carries_half_the_heat": 0.9}, "frequency_below_which_heat_is_carried_cm-1": {"50%": 129, "90%": 265}, "percent_of_heat_by_frequency_cm-1": {"0 to 50": 12, "50 to 100": 26, "100 to 150": 22, "150 to 200": 17, "200 to 250": 11, "250 to 300": 5, "300 to 350": 3, "over 350": 3}, "percent_of_heat_by_branch": {"1": 29, "2": 25, "3": 22, "4": 9, "5": 5, "6": 2, "7 to 18": 8}, "modes_that_carry_the_most_heat": [{"branch": 3, "at": "q = (0, 0, 1/17)", "equivalent_wavevectors": 2, "frequency_cm-1": 57, "speed_km_per_s": 8.6, "lifetime_ps": 110, "percent_of_heat": 2.9}, {"branch": 3, "at": "q = (1/7, 1/7, 1/17)", "equivalent_wavevectors": 8, "frequency_cm-1": 96, "speed_km_per_s": 8.0, "lifetime_ps": 18, "percent_of_heat": 1.4}, {"branch": 2, "at": "q = (1/7, 0, 1/17)", "equivalent_wavevectors": 4, "frequency_cm-1": 50, "speed_km_per_s": 5.1, "lifetime_ps": 76, "percent_of_heat": 1.4}, {"branch": 2, "at": "q = (0, 0, 1/17)", "equivalent_wavevectors": 2, "frequency_cm-1": 35, "speed_km_per_s": 5.4, "lifetime_ps": 130, "percent_of_heat": 1.3}, {"branch": 1, "at": "q = (1/7, 0, 1/17)", "equivalent_wavevectors": 4, "frequency_cm-1": 39, "speed_km_per_s": 5.1, "lifetime_ps": 73, "percent_of_heat": 1.3}, {"branch": 1, "at": "q = (1/7, 1/7, 1/17)", "equivalent_wavevectors": 8, "frequency_cm-1": 49, "speed_km_per_s": 4.1, "lifetime_ps": 59, "percent_of_heat": 1.3}, {"branch": 3, "at": "q = (0, 1/7, 1/17)", "equivalent_wavevectors": 4, "frequency_cm-1": 90, "speed_km_per_s": 8.7, "lifetime_ps": 24, "percent_of_heat": 1.3}, {"branch": 2, "at": "q = (0, 1/7, 0)", "equivalent_wavevectors": 2, "frequency_cm-1": 41, "speed_km_per_s": 5.3, "lifetime_ps": 98, "percent_of_heat": 1.2}], "heat_capacity_weighted_anharmonic_linewidth_percent_of_frequency": 0.85, "cubic_forces_at_classical_thermal_displacements_percent_of_harmonic": 12, "four_phonon_percent_of_heat_carrying_phonons_scattering": 4, "tunnelling_percent_of_conductivity": 1}, "ground_state": {"method": "r²SCAN", "program": "dft", "energy_above_hull_meV_per_atom": 37, "magnetic_order": "antiferromagnetic"}, "notes_on_the_results": {"notes": ["The conductivity would be 4% higher without four-phonon scattering, and 2% lower in the relaxation-time approximation.", "Our own correction for the longest sound waves, which phono3py's mesh samples poorly, gives 8% of the conductivity.", "By the fitted force constants, the lowest optical mode at Γ is 123 cm⁻¹, with 100% of its kinetic energy on O (56% on O2 and 44% on O1); and the lowest mode of the waves that double the cell, at the zone-boundary point q = (1, 0, 0), is 113 cm⁻¹, moving the atoms mostly along a, with 58% of its kinetic energy on Pd, 22% on Cr and 19% on O (15% on O1). A mode can be low because its atoms are heavy, so these shares needn't show which atom is held most loosely.", "A separate calculation of its harmonic spectrum, by frozen waves, found no imaginary mode at its own wavevectors.", "The remaining notes are on the crystal's structure and ground state.", "Another structure of this formula, one built by analogy with a form of NiCrO₄, in space group Cmcm, lies 15 meV per atom below the crystal.", "Without a U, the gap in r²SCAN of a compound with moments on an open d shell can be several times too narrow."]}, "run_times": {"this_property": ["Drawing of randomly displaced supercells: 2 s on 4 vCPUs (AMD EPYC).", "r²SCAN single point, 80 runs (spin-polarised): from 26 s (48 atoms, 36 k-points) to 2.3 min (60 atoms, 80 k-points) on 16 vCPUs, summing to 86 min.", "phono3py and FourPhonon, phonon Boltzmann transport with three-phonon scattering and randomly sampled four-phonon processes, after a fit of force constants to given forces (6 atoms, 1,666 three-phonon q-points): 2.6 min on 16 vCPUs (AMD EPYC).", "Together these used 24 vCPU-hours."]}}